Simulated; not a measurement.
{"formula": "Y4N2S3", "space_group": "Pnnm", "property": "point defect", "of": {"defect": "Cl on S's site", "site": ["S", "4g", 0.2974, 0.7972, 0]}, "method": {"name": "HSE06 supercell at one k-point, with the atoms held where r²SCAN left them after a search in PBEsol, and corrected for its size", "program": "VASP 6.6.1, with our DFT code for the band gap and the permittivities, and pydefect 0.10.1 for the correction"}, "notes": ["Charges from +1 to −1 were calculated, in a supercell of 72 atoms whose images lie 10.1 Å apart. There, at one mean-value k-point, away from Γ, VASP relaxed eleven defect structures with PBEsol, and then, with r²SCAN, the best at each charge that the defect held. A relaxation stops, often at its first step in the second functional, once it is predicted to gain under 4 meV more in the first or 8 meV in the second, and that gain is counted. One that runs out of steps may have up to 50 meV left. The size correction (after Kumagai and Oba) uses a static permittivity of 14.9 to 16.5 by axis. Of two sites it is on the one that is lowest at a charge of +1, by 0.17 eV in PBEsol. Its other charges were started only there, and on another site its levels may differ.", "Only the nearest neighbours are listed, so longer bonds may be left out.", "A shallow level's depth isn't the hybrid's own, since the model takes its mass and permittivity from the study in r²SCAN.", "The remaining notes are on the crystal's structure and ground state.", "The gap in r²SCAN is typically 20 to 30% too narrow, by our tests."], "caution": "Some of these results are doubtful; see the notes after them.", "structure": {"cell": {"a": 6.567, "b": 14.654, "c": 3.807}, "sites": [["Y", "4g", 0.213, 0.4366, 0], ["Y", "4g", 0.2849, 0.1552, 0], ["N", "4g", 0.1231, 0.5835, 0], ["S", "2a", 0, 0, 0], ["S", "4g", 0.2974, 0.7972, 0]], "relaxed_in": "r²SCAN", "starting_structure": "a calculated one from the Materials Project"}, "values": {"host_band_gap_eV": 2.13, "stable_charges": [1, 0], "further_charges_may_be_stable": true, "transition_levels": [{"charges": "+1/0", "above_valence_band_eV": 2.07, "below_conduction_band_eV": 0.05, "kind": "shallow donor"}]}, "ground_state": {"method": "r²SCAN", "program": "our DFT code", "energy_above_hull_meV_per_atom": 42, "magnetic_order": "none"}, "notes_on_the_results": {"notes": ["VASP then ran HSE06 on two of the defect's structures and on the perfect cell, with the atoms held. Those are the states that were stable in r²SCAN or might become so, and the hybrid hasn't tested any other charge. The valence-band top is the perfect cell's highest level, moved by r²SCAN's step from its k-point to the true top, and the gap of 2.1 eV is HSE06's by our DFT code.", "As the Fermi level rises through the gap, the defect's charge goes from +1 to 0. (+1/0) is shallow: no deeper state of its electron was found, and a hydrogen-like model with a calculated band mass of 0.89 free-electron masses binds it by roughly 0.051 eV. No negative state was found to be stable in the gap.", "Counting from the valence-band top, the study from r²SCAN's energies, in the same gap, has (+1/0) shallow, about 0.051 eV from the conduction-band bottom by a hydrogen-like model.", "At a charge of +1, it has 5 Y at 2.89 to 2.96 Å, 3 N at 3.30 Å and 1 S at 3.52 Å, where S had 5 Y at 2.79 to 2.87 Å, 3 N at 3.35 Å and 1 S at 3.56 Å.", "In HSE06 some of the charge is in a band at a charge of 0, so that state is left out.", "At a charge of −1 the extra electrons spread widely from each of the search's usual starting structures that settled in PBEsol, whose conduction band lies too low. So four distorted starting structures were relaxed again at a k-point where that band lies 0.43 eV higher. None gave a settled structure with those electrons localised in the gap. A DX centre isn't ruled out.", "These further numbers aren't settled. A state at a charge of 0 isn't counted, since some of the charge is in a band. If it is counted, then by HSE06's own states, at +1 and 0, (+1/0) lies 0.09 eV below the conduction-band bottom. The energy of so spread an electron depends on the cell. At its one k-point, the perfect crystal's lowest empty level lies 0.27 eV above the conduction-band bottom, and the electron gains up to 0.09 eV by exchange with itself.", "The remaining notes are on the crystal's structure and ground state.", "The crystal lies 42 meV per atom above another structure of this formula, one from the Materials Project in space group C2/m."], "on_the_method": {"known_error": "Twenty donors' levels were 0.13 eV from measured ones on average, but the eight deeper than 0.1 eV were 0.3 off and the worst 1.2."}}, "run_times": {"this_property": ["Our DFT code, r²SCAN single point (18 atoms, 24 k-points): 20 s on 4 vCPUs (Intel Xeon).", "Our DFT code, HSE06 single point with band energies (18 atoms, 40 k-points, bands at 3 k-points): 3.3 min on 16 vCPUs (Intel Xeon).", "Our DFT code, r²SCAN single point with band energies (18 atoms, 64 k-points, bands at 4 k-points): 29 s on 4 vCPUs (Intel Xeon).", "Our DFT code, r²SCAN DFPT Γ-point phonons, permittivity and Born charges with their ground state (18 atoms, 40 k-points, further k-points of its own for the field's response): 53 s on 16 vCPUs (Intel Xeon).", "pydefect, finite-size charge corrections, 12 runs: 2 s each on 4 vCPUs, summing to 24 s.", "Its runs, timed or not, include those on the perfect crystal, and the semilocal search for the defect's structures."]}}